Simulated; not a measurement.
{"formula": "MnRu2Rh9", "space_group": "P-1", "property": "magnetic ground state among collinear orders", "method": {"name": "r²SCAN", "program": "dft", "known_error": "On metals of V to Ni other than oxides and halides in our tests, it told rightly whether a magnet has a net moment or is an antiferromagnet in 82 of 96, made strong magnets' net moments 14% too large on average, and gave moments to 13 of 22 that have no magnetic order. Its competing phases and elements may have used any of our builds. Put on one zero, their energies agreed within 0.13 meV per atom in nine of ten, but about one magnetic run in fifty ended in another state."}, "notes": ["The moments are spins alone, and a site's is that within a sphere whose radius is about 0.4 of its atom's shortest bond.", "A label such as Rh2 counts that element's sites, in the structure's order.", "Plain r²SCAN's moments in the antiferromagnetic metals that we tested were about right where the measured ones are large, but 1 to 2 μB too high where those are about 2 μB or less. Plain r²SCAN also gives moments, small or large, to many metals that have no magnetic order."], "caution": "Some of these results are doubtful; see the notes after them.", "values": {"magnetic_order": "antiferromagnetic", "kind_of_order_is_decided_in_this_method": true, "net_moment_μB_per_formula_unit": 0.0, "site_moments_μB": {"Mn": [3.6, -3.6], "Ru": [0.24, -0.24], "Rh2": [0.04, -0.04], "Rh3": [0.05, -0.05], "Rh4": [0.03, -0.03]}, "list_of_orders": [{"order": "the ground state's order (spins opposed in all of the Mn–Mn pairs at 4.65 Å, all at 6.00 Å and all at 6.01 Å)", "energy_meV_per_magnetic_atom": -26}, {"order": "spins opposed in all of the Mn–Mn pairs at 4.65 Å, none at 6.00 Å and none at 6.01 Å", "energy_meV_per_magnetic_atom": -11.8}, {"order": "parallel spins", "energy_meV_per_magnetic_atom": 0}, {"order": "spins opposed in none of the Mn–Mn pairs at 4.65 Å, all at 6.00 Å and all at 6.01 Å", "energy_meV_per_magnetic_atom": 6.0}]}, "structure": {"cell": {"a": 4.652, "b": 5.992, "c": 6.012, "alpha": 84.25, "beta": 82.43, "gamma": 82.6}, "sites": [["Mn", "1a", 0, 0, 0], ["Ru", "2i", 0.2513, 0.9166, 0.5774], ["Rh", "1h", 0.5, 0.5, 0.5], ["Rh", "2i", 0.003, 0.6718, 0.3321], ["Rh", "2i", 0.2489, 0.5859, 0.9147], ["Rh", "2i", 0.2512, 0.2464, 0.2528], ["Rh", "2i", 0.4964, 0.165, 0.8316]], "relaxed_in": "r²SCAN", "starting_structure": "a calculated one from the Alexandria database"}, "ground_state": {"method": "r²SCAN", "program": "dft", "energy_above_hull_meV_per_atom": 45}, "notes_on_the_results": {"notes": ["By their coarse meshes of k-points, the list's energies can be several meV off.", "Spins are opposed in all of the Mn–Mn pairs at 4.65 Å and in all at 5.99 Å. The spins form alternating (111) layers, 3.5 Å apart.", "This is the lowest state found from eight collinear starts. The list's distances and energies, per Mn, are from rougher runs with fewer k-points, on the structure relaxed from parallel spins. With the two compared states relaxed and with the full k-points, this state lies 22 meV per Mn below parallel spins. The list leaves out further states, from +12.2 up."]}}